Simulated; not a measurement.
{"material": "amorphous SiO₂/largely crystalline HfO₂ with an oxide layer of 75% V and 25% Sc", "family": "dipole layers between amorphous silica and largely crystalline hafnia", "design": {"dopant": "V", "codopant": "Sc", "share": 25}, "added_cations_1e14_per_cm2": {"Sc": 1.81, "V": 5.44}, "method": "Learned potentials made this structure. NEP89 quenched the two films, and PET-MAD relaxed them, and then, with every mass set to 25 u, melted the middle of the stack at 5000 K, held it at 3200 K for 4.5 ps, cooled it to 1400 K in 9 ps and then to 100 K, and relaxed it. r²SCAN at 500 eV (PAW, Γ point, dipole correction) then relaxed it for up to 12 steps, towards 0.12 eV/Å. Atoms tagged 0 stayed where the potentials put them, and those tagged 2 moved as one body. The undoped stacks' and crystalline oxides' values were calculated beforehand in the DFT code, with the same PAW files. A threshold shift is the vacuum step of a blank, which is the same stack with a layer of HfO₂, less this stack's.", "check_against_measurements": "This method missed its check: for six elements, differences between mean shifts were 0.32 V off, where 0.25 was allowed and predicting no change gives 0.44. That supports a large change's direction, and not its size. The other quantities are unchecked. Measured with Sc alone, in other stacks: −0.05 V for a whole film of its oxide, with fixed charge taken out (Adachi et al., ECS Transactions 11(4), 157, 2007). No measured shift was compared for V.", "limits": "There is no silicon channel, gate metal or fixed charge, and the layer was put at the interface by hand. The potentials have no explicit long-range electrostatics. PET-MAD's energies favour large dipoles more than r²SCAN's do, so it probably exaggerates differences between layers. The slab's free faces can set its gap. The melt's height is fixed by an assumed volume for each oxide, which the added thickness mostly repeats.", "note": "This is one small glass. Its step scatters from glass to glass by 0.6 to 1.2 V, depending on the layer, so only the mean of many is a prediction. A state's shares are as the DFT code divides it among the atoms, and another division would give other shares.", "zero_of_the_shifts": "The blank only adds HfO₂ to HfO₂, which should shift nothing, yet its vacuum step lies 0.26 ± 0.05 V from that of the stack with no layer, for an unknown cause. So the zero of these shifts is unsure by about that much, and those from the blank were mostly more negative than the measured ones. This layer's mean shift is negative from the blank and positive from the stack with no layer, so the calculation doesn't show which way it moves a threshold.", "threshold_shift_of_all_cells_V": {"mean": -0.127, "standard_error": 0.072, "cells": 121, "mean_from_the_stack_with_no_layer": 0.141}, "r2SCAN": {"vacuum_step_hafnia_less_silica_eV": -0.956, "slab_gap_eV": 2.046, "highest_filled_state_shares": {"O": 0.95, "Si": 0.0, "Hf": 0.05, "V": 0.0, "Sc": 0.0}, "lowest_empty_state_shares": {"O": 0.26, "Si": 0.01, "Hf": 0.0, "V": 0.73, "Sc": 0.0}, "threshold_shift_V": -0.652, "largest_force_left_eV_per_angstrom": 0.116, "dopants": {"Sc": {"effective_coordination_number": 4.74, "oxygen_bond_angstrom": 2.038, "share_of_its_oxygens_on_Si": 0.5, "share_of_its_oxygens_on_Hf": 0.3}, "V": {"effective_coordination_number": 3.96, "oxygen_bond_angstrom": 1.719, "share_of_its_oxygens_on_Si": 0.27, "share_of_its_oxygens_on_Hf": 0.36}}, "Si_O_Si_bridges": 42, "oxygens_on_one_Si": 12, "O_O_bonds": 0}, "structure_from_the_learned_potentials": {"cell_angstrom": [10.5, 10.5, 30.0], "elements": "O O O Si O Si O Si O O O Si Si O Si O Si O O Si O O O Si Si O O O Si Si O Si O Si O Si O Si O Si O O Si O Si O O O O Si O O O O O O O O O O Si O Si O Si O O O O O Si O Hf Hf O Hf O O O O O O Hf O Hf Hf O Hf O Hf O O O O O Hf Hf Hf O O Hf O Hf O O O O Hf Hf O O O Hf O O O Hf O O Hf O O O Hf O O O O O O Hf O Hf O O O Hf O O Hf O O Hf O O O O V O O O O V V O V O O V O O Sc Sc O O O O V O O", "tags": "11101001101000111110100100000011100101010110010010110101001111001000111022211212212212111122111211121212112121212212112221222121211121221212122111111111111111111111111111", "positions_angstrom": [[3.0, 5.622, 10.199], [3.189, 1.311, 12.19], [4.632, 0.54, 10.074], [3.048, 6.274, 8.678], [6.062, 6.144, 10.178], [3.704, 4.766, 6.212], [3.866, 1.414, 7.723], [3.505, 0.116, 11.141], [8.133, 0.117, 14.605], [5.513, 8.206, 5.598], [7.404, 5.11, 14.939], [8.765, 9.824, 6.53], [5.03, 0.634, 8.54], [2.208, 0.648, 5.774], [8.947, 1.321, 13.865], [5.444, 7.351, 12.83], [5.666, 7.379, 9.242], [9.172, 0.626, 12.414], [8.448, 1.608, 10.066], [8.962, 6.721, 6.722], [4.808, 2.107, 14.168], [8.94, 5.704, 8.001], [10.147, 10.12, 5.686], [3.58, 4.168, 10.704], [7.987, 1.631, 8.517], [7.657, 6.452, 5.751], [0.04, 3.918, 9.158], [5.44, 9.821, 7.648], [5.764, 9.775, 6.041], [8.961, 4.293, 8.798], [0.476, 0.225, 17.109], [5.58, 8.65, 11.896], [1.022, 1.579, 8.722], [3.611, 1.467, 6.122], [2.461, 5.691, 5.609], [4.516, 5.62, 17.054], [8.666, 0.412, 7.72], [7.674, 9.213, 13.932], [1.766, 6.825, 7.856], [1.048, 0.031, 9.212], [6.324, 6.992, 7.795], [7.921, 4.349, 10.051], [3.556, 2.524, 13.206], [6.371, 1.542, 8.59], [6.106, 6.777, 6.19], [7.165, 8.241, 15.126], [8.414, 3.063, 7.868], [5.112, 5.533, 5.786], [2.246, 10.185, 10.232], [1.471, 6.856, 6.247], [6.034, 8.573, 10.298], [10.234, 10.243, 10.126], [4.819, 0.511, 5.446], [3.615, 3.901, 12.319], [8.879, 8.308, 7.126], [5.123, 3.821, 10.251], [3.632, 4.993, 7.833], [3.628, 3.132, 5.8], [2.356, 2.85, 14.299], [0.29, 2.18, 11.129], [9.648, 1.014, 10.954], [5.623, 6.612, 16.358], [1.202, 9.896, 6.192], [1.726, 8.403, 5.713], [6.45, 4.684, 10.65], [1.096, 9.805, 7.797], [4.09, 7.516, 8.876], [7.354, 10.024, 5.714], [6.592, 4.612, 12.281], [2.52, 3.147, 10.053], [0.987, 2.784, 9.788], [10.402, 6.494, 5.98], [4.056, 9.386, 24.12], [9.313, 9.381, 24.132], [5.203, 0.633, 24.554], [2.724, 9.131, 20.428], [1.605, 4.159, 20.978], [0.277, 2.381, 22.736], [1.257, 9.158, 18.929], [5.528, 5.885, 22.735], [5.199, 4.136, 24.549], [7.004, 6.29, 18.716], [4.052, 5.882, 24.12], [8.059, 2.381, 22.549], [5.874, 0.521, 18.92], [1.394, 0.633, 23.018], [9.237, 7.824, 17.464], [2.62, 5.895, 20.269], [1.02, 3.525, 16.501], [8.232, 6.045, 20.414], [0.28, 9.383, 22.737], [8.054, 5.885, 22.549], [1.616, 2.472, 18.87], [9.368, 4.382, 20.129], [3.294, 1.175, 16.31], [1.389, 7.632, 23.014], [7.891, 6.461, 16.692], [2.803, 2.61, 20.432], [6.76, 7.632, 20.937], [2.763, 0.638, 24.493], [0.403, 0.824, 19.17], [10.456, 7.627, 24.547], [5.634, 3.703, 19.294], [5.198, 7.633, 24.551], [3.31, 5.204, 16.031], [6.902, 0.567, 20.817], [8.017, 0.633, 24.511], [5.506, 7.746, 19.336], [4.053, 2.382, 24.122], [7.037, 2.297, 18.943], [2.802, 5.879, 22.531], [8.813, 8.28, 13.144], [1.39, 4.131, 23.015], [2.808, 9.394, 22.532], [1.375, 5.554, 18.765], [5.534, 9.386, 22.741], [8.415, 2.455, 20.392], [6.645, 9.592, 12.719], [2.759, 4.134, 24.488], [9.311, 2.379, 24.132], [0.274, 5.88, 22.732], [9.289, 7.666, 20.386], [8.014, 7.634, 24.505], [6.644, 4.134, 23.031], [10.456, 4.13, 24.55], [6.899, 4.165, 20.848], [2.806, 2.381, 22.531], [0.894, 8.336, 16.22], [2.76, 7.635, 24.483], [4.352, 9.604, 19.228], [8.325, 9.423, 20.405], [4.544, 1.96, 19.572], [9.308, 5.879, 24.131], [1.904, 0.615, 20.755], [8.013, 4.132, 24.505], [8.063, 9.391, 22.55], [0.052, 4.161, 18.355], [10.46, 0.63, 24.552], [1.565, 7.566, 20.943], [6.648, 0.634, 23.035], [3.172, 7.765, 14.905], [5.533, 2.383, 22.741], [6.643, 7.634, 23.032], [4.016, 4.337, 20.289], [5.268, 4.258, 17.46], [9.418, 6.786, 15.175], [9.547, 0.704, 20.754], [4.773, 0.922, 15.602], [4.847, 9.868, 15.013], [1.811, 10.169, 14.476], [5.868, 0.953, 16.937], [4.072, 6.422, 18.415], [10.491, 8.986, 17.675], [1.72, 8.532, 14.729], [9.352, 9.96, 18.666], [7.821, 4.431, 13.497], [1.03, 5.3, 14.457], [4.023, 7.521, 20.649], [9.799, 6.938, 13.62], [9.631, 2.313, 18.746], [9.164, 5.393, 12.895], [1.314, 1.328, 15.656], [5.186, 7.845, 14.726], [8.09, 2.722, 13.635], [6.88, 9.234, 18.881], [9.072, 5.063, 17.361], [4.102, 9.355, 11.935], [1.952, 4.316, 15.309], [10.244, 1.739, 14.63], [0.848, 7.695, 13.388]]}, "structure_after_r2SCAN": {"cell_angstrom": [10.5, 10.5, 30.0], "elements": "O O O Si O Si O Si O O O Si Si O Si O Si O O Si O O O Si Si O O O Si Si O Si O Si O Si O Si O Si O O Si O Si O O O O Si O O O O O O O O O O Si O Si O Si O O O O O Si O Hf Hf O Hf O O O O O O Hf O Hf Hf O Hf O Hf O O O O O Hf Hf Hf O O Hf O Hf O O O O Hf Hf O O O Hf O O O Hf O O Hf O O O Hf O O O O O O Hf O Hf O O O Hf O O Hf O O Hf O O O O V O O O O V V O V O O V O O Sc Sc O O O O V O O", "tags": "11101001101000111110100100000011100101010110010010110101001111001000111022211212212212111122111211121212112121212212112221222121211121221212122111111111111111111111111111", "positions_angstrom": [[2.972, 5.624, 10.192], [3.127, 1.291, 12.143], [4.632, 0.536, 10.07], [3.048, 6.274, 8.678], [6.038, 6.105, 10.17], [3.704, 4.766, 6.212], [3.866, 1.414, 7.723], [3.493, 0.098, 11.116], [8.252, -0.207, 14.58], [5.513, 8.206, 5.598], [7.172, 4.922, 14.883], [8.765, 9.824, 6.53], [5.03, 0.634, 8.54], [2.208, 0.648, 5.774], [8.834, 1.138, 13.847], [5.312, 7.262, 12.72], [5.664, 7.349, 9.236], [9.081, 0.534, 12.363], [8.446, 1.602, 10.059], [8.962, 6.721, 6.722], [4.698, 2.097, 14.13], [8.94, 5.704, 8.001], [10.147, 10.12, 5.686], [3.546, 4.162, 10.679], [7.987, 1.631, 8.517], [7.657, 6.452, 5.751], [0.04, 3.918, 9.158], [5.44, 9.821, 7.648], [5.764, 9.775, 6.041], [8.961, 4.293, 8.798], [0.166, 0.219, 16.972], [5.55, 8.588, 11.848], [0.995, 1.563, 8.736], [3.611, 1.467, 6.122], [2.461, 5.691, 5.609], [4.206, 5.535, 16.845], [8.666, 0.412, 7.72], [7.68, 8.939, 13.876], [1.766, 6.825, 7.856], [1.038, 0.014, 9.214], [6.324, 6.992, 7.795], [7.896, 4.339, 10.032], [3.466, 2.507, 13.154], [6.371, 1.542, 8.59], [6.106, 6.777, 6.19], [7.056, 8.011, 15.059], [8.414, 3.063, 7.868], [5.112, 5.533, 5.786], [2.25, 10.144, 10.203], [1.471, 6.856, 6.247], [6.046, 8.548, 10.272], [10.229, 10.213, 10.122], [4.819, 0.511, 5.446], [3.566, 3.892, 12.295], [8.879, 8.308, 7.126], [5.066, 3.8, 10.182], [3.632, 4.993, 7.833], [3.628, 3.132, 5.8], [2.22, 2.787, 14.211], [0.26, 2.145, 11.139], [9.626, 0.974, 10.948], [5.343, 6.489, 16.159], [1.202, 9.896, 6.192], [1.726, 8.403, 5.713], [6.408, 4.629, 10.613], [1.096, 9.805, 7.797], [4.09, 7.516, 8.876], [7.354, 10.024, 5.714], [6.494, 4.443, 12.231], [2.482, 3.142, 10.046], [0.954, 2.766, 9.802], [10.402, 6.494, 5.98], [3.57, 9.335, 23.927], [8.826, 9.33, 23.939], [4.716, 0.582, 24.361], [2.294, 9.074, 20.248], [1.132, 4.094, 20.755], [-0.21, 2.33, 22.542], [0.874, 9.049, 18.748], [5.042, 5.834, 22.542], [4.712, 4.085, 24.356], [6.652, 6.261, 18.515], [3.566, 5.832, 23.926], [7.572, 2.33, 22.356], [5.452, 0.464, 18.784], [0.907, 0.582, 22.824], [8.989, 7.678, 17.35], [2.198, 5.848, 20.1], [0.727, 3.586, 16.31], [7.802, 6.012, 20.247], [-0.207, 9.332, 22.544], [7.567, 5.834, 22.355], [1.226, 2.422, 18.632], [8.957, 4.359, 19.984], [3.133, 1.015, 16.207], [0.902, 7.581, 22.82], [7.578, 6.349, 16.553], [2.363, 2.55, 20.241], [6.291, 7.556, 20.743], [2.276, 0.587, 24.3], [-0.043, 0.795, 18.962], [9.969, 7.577, 24.354], [5.189, 3.648, 19.126], [4.712, 7.583, 24.358], [3.001, 5.185, 15.794], [6.397, 0.465, 20.652], [7.53, 0.583, 24.318], [5.087, 7.701, 19.133], [3.567, 2.332, 23.929], [6.612, 2.256, 18.83], [2.315, 5.829, 22.338], [8.704, 7.916, 13.067], [0.903, 4.08, 22.822], [2.321, 9.343, 22.339], [1.001, 5.567, 18.568], [5.047, 9.335, 22.547], [8.003, 2.469, 20.224], [6.644, 9.438, 12.722], [2.272, 4.084, 24.295], [8.824, 2.328, 23.939], [-0.213, 5.829, 22.539], [8.843, 7.642, 20.26], [7.527, 7.583, 24.312], [6.158, 4.083, 22.838], [9.969, 4.079, 24.357], [6.457, 4.144, 20.661], [2.32, 2.33, 22.338], [0.608, 8.368, 16.052], [2.273, 7.584, 24.29], [3.937, 9.551, 19.057], [7.895, 9.39, 20.215], [4.098, 1.911, 19.37], [8.821, 5.828, 23.938], [1.442, 0.572, 20.548], [7.526, 4.082, 24.312], [7.576, 9.34, 22.356], [-0.277, 4.117, 18.242], [9.973, 0.579, 24.359], [1.129, 7.516, 20.761], [6.162, 0.584, 22.842], [3.01, 7.802, 14.896], [5.046, 2.332, 22.548], [6.157, 7.583, 22.839], [3.57, 4.273, 20.123], [4.88, 4.135, 17.259], [9.307, 6.531, 15.134], [9.064, 0.653, 20.549], [4.63, 0.855, 15.49], [4.787, 9.822, 14.861], [1.613, 10.145, 14.288], [5.709, 0.908, 16.806], [3.753, 6.329, 18.199], [10.138, 8.915, 17.504], [1.534, 8.512, 14.618], [8.956, 9.902, 18.432], [7.649, 4.168, 13.502], [0.82, 5.202, 14.1], [3.58, 7.462, 20.429], [9.765, 6.614, 13.605], [9.224, 2.301, 18.595], [9.029, 5.041, 12.934], [1.156, 1.225, 15.573], [5.006, 7.794, 14.592], [7.799, 2.431, 13.715], [6.473, 9.183, 18.687], [8.744, 4.951, 17.24], [4.107, 9.353, 11.914], [1.679, 4.26, 15.101], [10.122, 1.718, 14.522], [0.726, 7.589, 13.331]]}, "run_times": ["melt and quench of 2 cells with the learned potential PET-MAD, 64 runs (170 atoms): 3,135 to 6,532 s each on 4 vCPUs (AMD EPYC).", "r²SCAN relaxation, 127 runs (170 atoms): 95 to 1,466 s each on 16 vCPUs (AMD EPYC, Intel Xeon).", "HSE06 single point, 4 runs (170 atoms): 606 to 835 s each on 16 vCPUs (AMD EPYC)."]}